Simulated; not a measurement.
{"formula": "CuGaS2", "space_group": "I-42d", "property": "relaxed structure and ground state", "method": {"name": "MS2", "program": "VASP 6.6.1", "in_general": "The crystal is relaxed with density functional theory in VASP, a plane-wave PAW code, using MS2, a meta-GGA functional, with spin. DFT starts from a learned potential's guess (PET-MAD or PET-OMat) where that lies near the starting structure, and from the starting structure too where the guess goes far. A few collinear magnetic orders are tried wherever a moment survives, and the relaxation keeps the starting symmetry unless such an order lowers it. All this is at 0 K, for perfectly ordered crystals, without zero-point energy, spin–orbit coupling, a Hubbard U or long-range dispersion forces. VASP gives the energies, forces and stresses, and our own optimiser moves the atoms and the cell, with the stress corrected for the finite cutoff. In our tests, runs on one structure settled in states up to 0.17 eV per atom apart, and volumes were up to 8% too small."}, "structure": {"cell": {"a": 5.323, "c": 10.527}, "sites": [["Cu", "4a", 0, 0, 0], ["Ga", "4b", 0, 0, 0.5], ["S", "8d", 0.2502, 0.25, 0.125]], "relaxed_in": "MS2", "starting_structure": "a measured one from the Crystallography Open Database", "before_relaxation": {"space_group": "I-42d", "cell": {"a": 5.347, "c": 10.474}, "sites": [["Cu", "4a", 0, 0, 0], ["Ga", "4b", 0, 0, 0.5], ["S", "8d", 0.2538, 0.25, 0.125]]}}, "values": {"volume_Å3_per_atom": 18.64, "density_g_per_cm3": 4.4, "formation_energy_eV_per_atom": -0.554, "band_gap_eV": 1.05, "least_direct_gap_eV": 1.05, "magnetic_order": "none"}, "measured": ["Measured at an unlisted temperature: a = 5.347 Å and c = 10.474 Å (Abrahams and Bernstein, The Journal of Chemical Physics, 1973; COD 9009886). The relaxed volume is 0.4% smaller. In the measured cell, the relaxed fractional coordinates put every atom within 0.02 Å of its measured place."], "notes_on_the_results": {"notes": ["Relaxed CuGaS₂: space group I-42d, 8 atoms in the primitive cell, 18.64 Å³ per atom, 4.40 g/cm³", "Neighbours: Cu has 4 S at 2.30 Å [CuS₄ tetrahedron]. Ga has 4 S at 2.30 Å [GaS₄ tetrahedron]. S has 2 Ga at 2.30 Å and 2 Cu at 2.30 Å. The shortest Cu–Cu distance is 3.74 Å, Cu–Ga 3.74 Å and Ga–Ga 3.74 Å.", "Formation energy: −0.554 eV per atom, from fcc Cu (space group Fm-3m), α-Ga (space group Cmce) and orthorhombic S₈ (space group Fddd).", "Magnetism: no moments survive from a start with parallel spins.", "Band gap (MS2): 1.05 eV, direct, at Γ."]}, "run_times": {"this_calculation": ["VASP, MS2 single point, 2 runs (8 atoms): 2.6 min (32 k-points, spin-polarised, light settings) and 3.0 min (147 k-points) on 4 vCPUs.", "The learned potential PET-OMat, finite-difference Hessian to precondition DFT's relaxation (8 atoms): 7 s on 4 vCPUs (AMD EPYC).", "VASP, MS2 relaxation (8 atoms, 32 k-points, 3 steps): 3.8 min on 16 vCPUs (AMD EPYC).", "VASP, MS2 single point with band energies (8 atoms, 75 k-points, bands at 64 k-points): 2.1 min on 16 vCPUs (AMD EPYC).", "Together these used 2.0 vCPU-hours."]}}